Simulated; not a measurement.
{"material": "PdSb₂ on BAs(001)", "family": "metallic compounds on III–V and II–VI semiconductors", "design": {"semiconductor": "BAs", "face": "(001)", "contact": "PdSb2"}, "name": "PdSb₂ on BAs(001)", "semiconductor": "BAs", "semiconductor_face": "(001)", "contact": "PdSb2", "contact_structure": "relaxed from COD 9012347", "contact_space_group": "Pa-3", "spin": "none, so any magnetic order is left out", "terminating_element": null, "segregated_element": null, "method": "Periodic cells of alternating semiconductor and contact, each with two interfaces and its own orientation of the contact, which takes the strain. The learned potential PET-MAD chose each cell's endings and arrangement. Our DFT code then relaxed all but the semiconductor's middle in r²SCAN (with that build's own PAW datasets, at 480 eV). That build's own runs of the bulk crystals set its energies and levels against tables of the crystals' lattices, energies of formation and HSE06 band edges. Those tables and the comparison with measurements were made beforehand, with older builds of our DFT code. The potential searched the cell twice, on slabs with 6 and with 12 Å of the contact, and the first structure was kept unless the second was over 0.02 J/m² lower by that potential. A barrier joins r²SCAN's Fermi level to the bulk's HSE06 band edges through the electrostatic potential in that middle, with spin–orbit coupling in the valence edge. It and the interface energy are means of the cell's two interfaces. The interface energy is against the bulk semiconductor and the strained contact, whose strain energy is the learned potential's, at the chemical potentials given, which are in the middle of any range that is left free, and against the pure element for any added atoms. That with no reservoir has each cell at the potentials that favour it least, of those that the two crystals allow. A relaxation has settled once its forces are under 0.12 eV/Å and the next step promises under 0.03 eV, or once they are under 0.35 eV/Å and two steps have gained under 0.03 eV.", "check_against_measurements": {"summary": "This method failed its comparison with measurements on such contacts. Against 47 published barriers of cleanly laid contacts on III–V crystals, nearly all pure metals and two on an antimony-covered face, it was 0.30 eV off (root mean square), and 0.19 eV too low on average. The difference between two contacts on one crystal was 0.22 eV off, which is worse than the 0.17 eV of predicting none, though the difference between two semiconductors under one metal did beat that. These compounds, the ordered alloys and interface energies are unchecked. So these values are this method's, and aren't known to be a real contact's.", "properties": {}}, "notes": ["with one cell, the barrier is that of the arrangement found, and another search could give a different one", "arsenic's chemical potential is against its layers as r²SCAN relaxed them, which lie much further apart than in grey arsenic", "every interface is clean and at 0 K; the search lets the outer 3 to 4 Å of each crystal mix, which for a reactive metal can take up most or all of the contact, as that may be only 11 Å thick", "the search is short and can miss the lowest arrangement, and the barriers have no image lowering or band bending", "the k-mesh is shifted to leave out the zone's centre, so states at a band's very edge aren't sampled; a negative barrier means that the Fermi level lies in the band, and its size is rough", "VASP supplied the band edges' small steps from the k-mesh to the true extrema, and the spin–orbit shift"], "caution": "Some of these results are doubtful; see the notes after them.", "electron_barrier_eV": 1.05, "hole_barrier_eV": 0.71, "hse06_band_gap_eV": 1.76, "interface_energy_J_per_m2": 0.58, "interface_energy_with_no_reservoir_J_per_m2": 0.65, "values_are": "means over the cells", "cells_without_a_result": 0, "barrier_standard_error_eV": 0.14, "barrier_standard_error_is": "from the 0.14 eV by which such a contact's cells usually scatter", "chemical_potentials_against_the_elements_eV": {"B": -0.1, "As": -0.1, "Pd": -0.52, "Sb": -0.26}, "cells": [{"contact_face": "(100)", "contact_strains_percent": [3.8, 3.8], "area_angstrom2": 45.8, "formula": "As44B40Pd10Sb20", "electron_barrier_eV": 1.05, "hole_barrier_eV": 0.71, "interface_energy_J_per_m2": 0.58, "k_mesh": [4, 4, 1], "largest_force_eV_per_angstrom": 0.051, "relaxation_settled": true, "thickest_mixed_layer_angstrom": 0.0, "contact_atoms": 30, "contact_atoms_over_3.6_angstrom_from_the_semiconductors": 22, "structure_from_the_learned_potential": {"lattice_angstrom": [[6.769, -0.0, 0.0], [-0.0, 6.769, 0.0], [3.381, -0.539, 42.007]], "species": ["Sb", "Sb", "Sb", "Sb", "Pd", "Pd", "Sb", "Sb", "As", "As", "As", "As", "B", "B", "B", "B", "As", "As", "As", "As", "B", "B", "B", "B", "As", "As", "As", "As", "B", "B", "B", "B", "As", "As", "As", "As", "B", "B", "B", "B", "As", "As", "As", "As", "B", "B", "B", "B", "As", "As", "As", "As", "B", "B", "B", "B", "As", "As", "As", "As", "B", "B", "B", "B", "As", "As", "As", "As", "B", "B", "B", "B", "As", "As", "As", "As", "B", "B", "B", "B", "As", "As", "As", "As", "B", "B", "B", "B", "As", "As", "As", "As", "Sb", "Sb", "Pd", "Pd", "Sb", "Sb", "Sb", "Sb", "Pd", "Pd", "Sb", "Sb", "Sb", "Sb", "Pd", "Pd", "Sb", "Sb", "Sb", "Sb", "Pd", "Pd"], "cartesian_positions_angstrom": [[4.204, 0.996, -16.519], [2.56, 4.38, -16.52], [6.101, 4.639, -14.908], [0.666, 1.256, -14.908], [5.016, 0.241, -13.951], [1.753, 3.626, -13.948], [4.32, 2.814, -13.667], [2.446, 6.2, -13.664], [5.105, 6.386, -11.415], [1.671, 3.002, -11.413], [5.034, 3.806, -11.268], [1.74, 0.424, -11.268], [6.772, 6.745, -10.202], [6.768, 3.361, -10.2], [3.34, 3.404, -10.162], [3.432, 0.019, -10.163], [0.058, 5.064, -8.987], [6.716, 1.678, -8.988], [3.453, 1.709, -8.962], [3.32, 5.093, -8.961], [5.078, 5.074, -7.81], [1.695, 1.691, -7.811], [5.086, 1.699, -7.737], [1.685, 5.084, -7.736], [5.078, 6.761, -6.582], [1.694, 3.376, -6.581], [5.086, 3.397, -6.577], [1.684, 0.014, -6.577], [3.388, 3.384, -5.385], [3.382, 6.768, -5.387], [0.004, 3.388, -5.381], [-0.004, 6.772, -5.38], [3.383, 5.078, -4.19], [3.387, 1.692, -4.19], [0.004, 5.079, -4.186], [-0.002, 1.695, -4.187], [5.077, 1.692, -2.992], [5.077, 5.077, -2.992], [1.692, 1.692, -2.992], [1.692, 5.077, -2.992], [5.077, 3.384, -1.795], [5.077, 6.769, -1.795], [1.692, 3.384, -1.795], [1.692, 6.769, -1.795], [0.0, 6.769, -0.598], [0.0, 3.384, -0.598], [3.384, 6.769, -0.598], [3.384, 3.384, -0.598], [0.0, 1.692, 0.598], [0.0, 5.077, 0.598], [3.384, 1.692, 0.598], [3.384, 5.077, 0.598], [1.692, 5.077, 1.795], [1.692, 1.692, 1.795], [5.077, 5.077, 1.795], [5.077, 1.692, 1.795], [1.692, 6.769, 2.992], [1.692, 3.384, 2.992], [5.077, 6.769, 2.992], [5.077, 3.384, 2.992], [3.384, 3.383, 4.179], [3.384, 6.768, 4.179], [-0.0, 3.383, 4.196], [-0.001, 6.768, 4.196], [3.385, 5.076, 5.368], [3.383, 1.691, 5.369], [-0.0, 5.076, 5.398], [-0.001, 1.691, 5.398], [1.712, 5.076, 6.577], [5.054, 1.692, 6.578], [5.057, 5.073, 6.58], [1.71, 1.689, 6.58], [1.718, 3.385, 7.771], [5.049, 0.0, 7.77], [1.721, 6.764, 7.778], [5.047, 3.38, 7.779], [6.763, -0.001, 8.899], [0.004, 3.383, 8.9], [3.373, 3.381, 9.042], [3.392, -0.004, 9.041], [6.755, 5.077, 10.059], [0.009, 1.692, 10.059], [3.379, 5.074, 10.277], [3.388, 1.689, 10.277], [1.585, 5.1, 11.35], [5.18, 1.717, 11.35], [1.607, 1.656, 11.385], [5.157, 5.041, 11.386], [1.277, 3.392, 12.433], [5.487, 0.009, 12.432], [1.238, 6.745, 12.616], [5.526, 3.362, 12.618], [4.281, 0.405, 14.788], [2.473, 3.79, 14.794], [1.721, 6.344, 15.145], [5.034, 2.958, 15.149], [6.063, 5.356, 16.064], [0.691, 1.97, 16.065], [4.197, 2.201, 17.688], [2.554, 5.585, 17.688], [1.675, 3.044, 18.398], [5.078, 6.43, 18.399], [5.958, 3.933, 19.18], [0.793, 0.548, 19.183], [4.19, 0.505, 20.834], [2.56, 3.886, 20.836], [1.686, 6.403, 21.586], [5.069, 3.02, 21.588], [5.949, 5.534, 22.336], [0.804, 2.147, 22.339], [2.58, 5.492, 23.993], [4.177, 2.107, 23.993], [1.699, 2.997, 24.77], [5.059, 6.384, 24.771]]}, "structure_relaxed_in_r2scan": {"lattice_angstrom": [[6.769, 0.0, 0.0], [0.0, 6.769, 0.0], [3.377, -0.559, 42.172]], "species": ["Sb", "Sb", "Sb", "Sb", "Pd", "Pd", "Sb", "Sb", "As", "As", "As", "As", "B", "B", "B", "B", "As", "As", "As", "As", "B", "B", "B", "B", "As", "As", "As", "As", "B", "B", "B", "B", "As", "As", "As", "As", "B", "B", "B", "B", "As", "As", "As", "As", "B", "B", "B", "B", "As", "As", "As", "As", "B", "B", "B", "B", "As", "As", "As", "As", "B", "B", "B", "B", "As", "As", "As", "As", "B", "B", "B", "B", "As", "As", "As", "As", "B", "B", "B", "B", "As", "As", "As", "As", "B", "B", "B", "B", "As", "As", "As", "As", "Sb", "Sb", "Pd", "Pd", "Sb", "Sb", "Sb", "Sb", "Pd", "Pd", "Sb", "Sb", "Sb", "Sb", "Pd", "Pd", "Sb", "Sb", "Sb", "Sb", "Pd", "Pd"], "cartesian_positions_angstrom": [[4.195, 0.995, -16.599], [2.575, 4.38, -16.6], [6.044, 4.567, -14.927], [0.725, 1.182, -14.927], [5.025, 0.241, -14.048], [1.746, 3.625, -14.048], [4.3, 2.79, -13.649], [2.471, 6.174, -13.65], [5.11, 6.399, -11.442], [1.66, 3.015, -11.442], [5.029, 3.794, -11.278], [1.741, 0.409, -11.279], [6.766, 6.745, -10.205], [6.773, 3.36, -10.204], [3.329, 3.411, -10.171], [3.441, 0.026, -10.171], [0.054, 5.064, -8.99], [6.716, 1.679, -8.989], [3.448, 1.714, -8.967], [3.322, 5.099, -8.967], [5.076, 5.076, -7.819], [1.694, 1.692, -7.819], [5.084, 1.702, -7.739], [1.686, 5.087, -7.739], [5.076, 6.76, -6.587], [1.694, 3.376, -6.587], [5.086, 3.401, -6.581], [1.684, 0.016, -6.581], [3.388, 3.385, -5.388], [3.382, 6.769, -5.388], [0.004, 3.39, -5.383], [-0.004, 6.774, -5.383], [3.381, 5.077, -4.19], [3.388, 1.692, -4.191], [0.004, 5.08, -4.188], [-0.004, 1.696, -4.188], [5.077, 1.692, -2.992], [5.077, 5.077, -2.992], [1.692, 1.692, -2.992], [1.692, 5.077, -2.992], [5.077, 3.384, -1.795], [5.077, 6.769, -1.795], [1.692, 3.384, -1.795], [1.692, 6.769, -1.795], [0.0, 6.769, -0.598], [0.0, 3.384, -0.598], [3.384, 6.769, -0.598], [3.384, 3.384, -0.598], [0.0, 1.692, 0.598], [0.0, 5.077, 0.598], [3.384, 1.692, 0.598], [3.384, 5.077, 0.598], [1.692, 5.077, 1.795], [1.692, 1.692, 1.795], [5.077, 5.077, 1.795], [5.077, 1.692, 1.795], [1.692, 6.769, 2.992], [1.692, 3.384, 2.992], [5.077, 6.769, 2.992], [5.077, 3.384, 2.992], [3.384, 3.384, 4.178], [3.385, 6.769, 4.178], [0.001, 3.384, 4.196], [-0.001, 6.768, 4.196], [3.385, 5.077, 5.367], [3.382, 1.692, 5.366], [-0.0, 5.076, 5.399], [-0.001, 1.692, 5.399], [1.715, 5.077, 6.577], [5.052, 1.692, 6.577], [5.054, 5.074, 6.579], [1.712, 1.69, 6.579], [1.716, 3.385, 7.77], [5.049, 0.0, 7.769], [1.72, 6.766, 7.78], [5.045, 3.381, 7.78], [6.761, 0.0, 8.899], [0.004, 3.385, 8.9], [3.37, 3.381, 9.039], [3.395, -0.004, 9.038], [6.751, 5.078, 10.063], [0.012, 1.693, 10.063], [3.373, 5.072, 10.266], [3.39, 1.687, 10.266], [1.582, 5.108, 11.348], [5.181, 1.724, 11.348], [1.616, 1.648, 11.382], [5.147, 5.033, 11.382], [1.291, 3.393, 12.436], [5.47, 0.009, 12.436], [1.238, 6.746, 12.635], [5.523, 3.362, 12.635], [4.243, 0.451, 14.763], [2.514, 3.834, 14.765], [1.701, 6.345, 15.185], [5.056, 2.962, 15.184], [6.012, 5.431, 16.042], [0.743, 2.045, 16.042], [4.202, 2.176, 17.718], [2.552, 5.56, 17.719], [1.683, 3.01, 18.424], [5.07, 6.395, 18.424], [5.956, 3.877, 19.215], [0.797, 0.493, 19.214], [4.189, 0.458, 20.877], [2.565, 3.843, 20.876], [1.684, 6.391, 21.632], [5.069, 3.006, 21.632], [5.943, 5.549, 22.399], [0.811, 2.165, 22.398], [2.566, 5.516, 24.062], [4.187, 2.132, 24.062], [1.694, 2.993, 24.851], [5.06, 6.378, 24.852]]}}], "notes_on_the_results": {"notes": ["in cell 1 the two interfaces together are rich in the semiconductor's anions, as the search could choose among a face's endings and add atoms; a real contact with fewer to draw on could have another barrier", "the search could add or remove atoms at the chemical potentials given, as if from a reservoir, and the interface energy includes what that gained; had the two crystals been their only source, with pure elements left over, the same cells would give 0.65 J/m², or less if those elements reacted in turn"]}, "run_times": ["structure search with the learned potential PET-MAD (103 atoms): 554 s on 16 vCPUs (AMD EPYC).", "structure search with the learned potential PET-MAD (114 atoms): 681 s on 16 vCPUs (AMD EPYC).", "r²SCAN relaxation of a contact's cell in our DFT code (114 atoms): 71 s on 16 vCPUs (AMD EPYC).", "r²SCAN single point of a contact's cell in our DFT code (114 atoms): 315 s on 16 vCPUs (Intel Xeon).", "r²SCAN single point of the bulk semiconductor in our DFT code (2 atoms): 4 s on 16 vCPUs (Intel Xeon).", "r²SCAN single points of the bulk references in our DFT code, 6 runs (1 to 12 atoms): 3 to 9 s each on 8 vCPUs (AMD EPYC, Intel Xeon)."]}